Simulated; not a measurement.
{"title": "Dissociative adsorption, on bare Ir(111): W(CO)₆ dissociates at its bond to CO", "sort": "dissociative adsorption", "process": "Steps of this sort occur in chemical vapour and atomic layer deposition. These molecules and this surface are one of many combinations that were calculated for comparison, and need not be a working process.", "equation": "W(CO)₆ → W(CO)₅* + CO*", "notation": "A star marks what is bound to the surface. CO is carbonyl.", "surface": "bare Ir(111)", "molecules": ["W(CO)₆, hexacarbonyltungsten"], "series": [{"series": "on several surfaces: W(CO)₆ dissociates at its bond to CO", "what_changes": "the surface", "here": "bare Ir(111)"}, {"series": "on bare Ir(111): M(CO)₆ dissociates at its bond to CO", "what_changes": "the central atom M", "here": "W"}, {"series": "on bare Ir(111): WL₆ dissociates at its bond to L", "what_changes": "the ligand L", "here": "CO"}, {"series": "on bare Ir(111): W(CO)₆ loses one CO after another, the first as it arrives from the gas", "what_changes": "the number of ligands already lost", "here": 0}], "method": {"slab": "The slab was cut from the bulk crystal, with 4 atomic layers. The lowest 2 are held at the bulk's places. The cell has r²SCAN+rVV10's own lattice constants. For this record DFT relaxed all but the 32 held atoms of the slab's 64 (Ir₆₄), in a periodic cell of 10.84 by 10.84 Å at 120° (1.02 nm²) that is 25 Å high.", "dft": "Plane-wave PAW DFT in our DFT code, with a cutoff of 570 eV (around which the plane waves fade out), a 3×3 mesh of k-points shifted from Γ by 0.5 and 0.5 of a step, Gaussian smearing of 0.2 eV and a dipole correction. Each gas is one molecule in a box, at the same cutoff. Structures were converged on r²SCAN+rVV10's own forces, to 0.03 eV/Å unless a doubt says otherwise, by our optimiser, in which a learned potential only chooses the next point. Each energy is then a single point with a search for lower electronic states, magnetic ones included. The values in rev-vdW-DF2 and RPBE are such single points on r²SCAN+rVV10's structures, and not those methods' own minima or saddles. RPBE has no dispersion term, so can put a state that dispersion binds, as it does a large adsorbed molecule, far too high.", "search": "Paths were searched with the potential PET-MAD (PET-MAD-S 1.6, learned from r²SCAN without spin), with D3(BJ) added. From 6 choices of reacting atoms it relaxed 224 poses with the bonds half made, tried to climb from 34 of them to saddles, and drove the bonds from 20 other starts, and found 22 paths, repeats included. The choices were of these sorts: over one Ir atom; with the molecule's W brought to an Ir atom bonded to nine Ir, and its C to an Ir atom bonded to nine Ir; with only the ligand brought to an Ir atom bonded to nine Ir. A second learned potential made 163 further searches for saddles and relaxed 200 poses of the adsorbed gas. The path that is given began as the second potential's proposal. 4 of the lowest paths were then tried in DFT. The record gives one that runs downhill from the gas if there is one, and otherwise the lowest, preferring those without side reactions. Each saddle has a negative curvature in DFT, and was followed down on both sides. A lower path, or another reaction altogether, may exist. Any barrier between the gas and the path's start wasn't searched for in DFT.", "zero_point_terms": "They are harmonic, from the vibrations of 15 atoms at and around the reacting bonds, with all the others held. Each is for r²SCAN+rVV10's own states, and needn't suit a method whose value is between others.", "warnings": "The optimiser's points go through the program's interface for dynamics, which can warn of a trajectory's energy whenever the search jumps to an unrelated structure. A real change of electronic state at a given structure shows against its single point, and is then listed as a doubt."}, "known_errors": ["This sort of step missed our check against measurements. Against 10 barriers from the gas to the dissociation of H₂, CH₄ and NH₃ on elemental metals, derived from experiments, r²SCAN+rVV10 was off by 0.34 eV on average (55% of their mean size), and too low in 9. Of 24 differences over 0.3 eV between those cases, r²SCAN+rVV10 had the right sign in 24, and was off by 0.26 eV (35%) on average. Most of the references are for a rigid face, where ours relaxes. That of H₂ on Ru is on the way in from the gas, where ours is a later saddle. No precursor was checked.", "In 97 random steps of this kind, searched with one potential, a second search with twice the tries found a path more than 0.1 eV lower, or one with no barrier, in 16, where barriers averaged 0.9 eV. Three slower ones hadn't ended, and neither search can find a mechanism that wasn't among its routes.", "On our structures, mostly of non-metals, VASP's single points repeated 133 of r²SCAN+rVV10's barriers to 0.008 eV on average (1% of their mean size), and 159 reaction energies to 0.012 eV (1%). A finer k-mesh moved such values by under 0.01 eV on average (under 1%), and by 0.17 eV at most.", "Energies are electronic ones, extrapolated to no smearing, with no zero-point, thermal or entropy terms and no spin–orbit coupling. They hold for this slab and coverage, and the slab's size wasn't varied for this case."], "doubts": ["Some of these results are doubtful; see the notes after them."], "reacting_bonds": {"site_and_mechanism": "with the molecule's W brought to an Ir atom bonded to nine Ir, and its C to an Ir atom bonded to nine Ir", "bonds_to_break": ["W65–C66"], "pairs_that_the_search_drew_together": ["W65–Ir52", "C66–Ir51"]}, "outcome": "One saddle was found on the path.", "values": [{"quantity": "barrier, with further reactions", "definition": "The energy of the saddle less that of the path's start. It isn't that of the equation as written, since other bonds have changed too (in the path's start, Ir51–W65, Ir52–C70, Ir63–W65 and Ir63–C68 formed, and W65–C68 and W65–C70 parted).", "eV": {"r²SCAN+rVV10": 0.13, "rev-vdW-DF2": 0.07, "RPBE": 0.04}, "agreement": "The slab's 2 methods with dispersion span 0.06 eV, or 46% of r²SCAN+rVV10's value.", "zero_point_term_to_add_eV": {"r²SCAN+rVV10": -0.01}}, {"quantity": "saddle's energy from the gas", "definition": "The energy of the saddle less that of the reactants apart. It's negative where the saddle lies below the gas's level.", "eV": {"r²SCAN+rVV10": -3.24, "rev-vdW-DF2": -2.49, "RPBE": -0.45}, "agreement": "The slab's 2 methods with dispersion agree on the sign, and span 0.75 eV, or 23% of r²SCAN+rVV10's value. RPBE, without dispersion, has the same sign as r²SCAN+rVV10.", "zero_point_term_to_add_eV": {"r²SCAN+rVV10": -0.01}}, {"quantity": "reverse barrier, with further reactions", "definition": "The energy of the saddle less that of the path's end. It isn't that of the equation as written, since other bonds have changed too (in the path's end, Ir51–W65, Ir52–C70 and Ir63–W65 formed, and W65–C70 parted).", "eV": {"r²SCAN+rVV10": 0.14, "rev-vdW-DF2": 0.07, "RPBE": 0.04}, "agreement": "The slab's 2 methods with dispersion span 0.07 eV, or 50% of r²SCAN+rVV10's value.", "zero_point_term_to_add_eV": {"r²SCAN+rVV10": -0.01}}, {"quantity": "reaction energy, with further reactions", "definition": "The energy of the path's end less that of the reactants apart. It's negative where the step releases energy. The product is the minimum in which this path ends, and may not be the lowest. It isn't that of the equation as written, since other bonds have changed too (in the path's end, Ir51–W65, Ir52–C70 and Ir63–W65 formed, and W65–C70 parted).", "eV": {"r²SCAN+rVV10": -3.38, "rev-vdW-DF2": -2.56, "RPBE": -0.49}, "agreement": "The slab's 2 methods with dispersion agree on the sign, and span 0.82 eV, or 24% of r²SCAN+rVV10's value. RPBE, without dispersion, has the same sign as r²SCAN+rVV10.", "zero_point_term_to_add_eV": {"r²SCAN+rVV10": 0.0}}, {"quantity": "reaction energy to the lowest product found", "definition": "The same equation's energy, to the lowest product of a separate search over sites and conformers, which a learned potential proposed and DFT relaxed. No path to that product was calculated. This case's series take this value. Its route or site, before it relaxed: with only the ligand brought to an Ir atom bonded to nine Ir. In it W65 is bonded to C74, C76, C72, C66, C70, Ir54, Ir49 and Ir53; C68 is bonded to O69 and Ir52.", "eV": {"r²SCAN+rVV10": -4.11, "rev-vdW-DF2": -3.36, "RPBE": -1.27}, "agreement": "The slab's 2 methods with dispersion agree on the sign, and span 0.75 eV, or 18% of r²SCAN+rVV10's value. RPBE, without dispersion, has the same sign as r²SCAN+rVV10."}], "notes": ["Where two minima follow each other on the path, the saddle between them wasn't located. They can differ in conformation or in bonding.", "In the potential, 1 of the 22 paths that were found reached the product with no saddle.", "No rate is given, since the barrier or the vibrations that were calculated don't support one."], "states": {"about": "All of these are r²SCAN+rVV10's, unless a key names another method. An atom's number is its place in the cell, and a bonded neighbour is any atom within about 1.3 times the sum of the covalent radii, which at a saddle can be a mere contact. Energies count from the surface before the step, with any arriving gas far away. An imaginary wavenumber is from DFT's curvature along a direction that the optimiser's model gave, so its size is a lower limit. Stiff vibrations are the harmonic ones above 1300 cm⁻¹, of the atoms around the reacting bonds alone. Where a molecule has no bound empty level, its LUMO is a state of its box. A d band's centre is taken from 10 eV below the Fermi level to 5 eV above. The dipole is the whole cell's, and is positive where its positive end is on top.", "in_order": [{"state": "the surface before the step", "is": "a minimum", "bonded_neighbours_Å": {"Ir51": "9 Ir at 2.68 to 2.71", "Ir52": "9 Ir at 2.68 to 2.71"}, "bader_charges_e": {"Ir51": -0.07, "Ir52": -0.07}, "work_function_eV": 5.63, "d_band_centres_from_the_fermi_level_eV": {"Ir51": -2.39, "Ir52": -2.39}, "dipole_e_Å": 0.01}, {"state": "the arriving gas", "is": "a molecule of WC₆O₆", "lengths_Å": {"W65–C66": 2.05}, "stiff_vibrations_per_cm": [2039, 2039, 2040, 2065, 2066, 2168], "bonded_neighbours_Å": {"W65": "C74 2.05, C72 2.05, C66 2.05, C76 2.05, C70 2.05, C68 2.05", "C66": "O67 1.14, W65 2.05"}, "bader_charges_e": {"W65": 1.63, "C66": 0.9}, "homo_lumo_gap_eV": {"r²SCAN+rVV10": 3.85}}, {"state": "the path's start", "is": "a minimum", "energy_eV": -3.37, "lengths_Å": {"W65–C66": 2.03, "W65–Ir52": 2.9, "C66–Ir51": 2.05}, "stiff_vibrations_per_cm": [1579, 1949, 1971, 2012, 2044, 2101], "bonded_neighbours_Å": {"Ir51": "C66 2.05, 9 Ir at 2.70 to 2.84, W65 2.70", "Ir52": "C70 1.85, 9 Ir at 2.73 to 2.94, W65 2.90", "W65": "C74 1.98, C72 1.98, C66 2.03, C76 2.05, C68 2.65, Ir51 2.70, Ir63 2.90, Ir52 2.90", "C66": "O67 1.22, W65 2.03, Ir51 2.05"}, "bader_charges_e": {"Ir51": -0.11, "Ir52": -0.01, "W65": 1.57, "C66": 0.6, "sum over the atoms from the gas": -0.24}, "work_function_eV": 5.79, "dipole_e_Å": -0.08, "other_bonds_since_the_reactants": "Ir50–O67, Ir51–W65, Ir52–C70, Ir63–W65 and Ir63–C68 formed, and W65–C68 and W65–C70 parted"}, {"state": "intermediate 1", "is": "a minimum", "energy_eV": -3.25, "lengths_Å": {"W65–C66": 2.22, "W65–Ir52": 2.9, "C66–Ir51": 1.97}, "other_bonds_since_the_reactants": "Ir51–W65, Ir52–C70, Ir63–W65 and Ir63–C68 formed, and W65–C70 parted"}, {"state": "the saddle", "is": "a saddle", "energy_eV": -3.24, "lengths_Å": {"W65–C66": 2.32, "W65–Ir52": 2.9, "C66–Ir51": 1.93}, "imaginary_wavenumber_per_cm": 36, "stiff_vibrations_per_cm": [1757, 1840, 1952, 2026, 2048, 2102], "bonded_neighbours_Å": {"Ir51": "C66 1.93, 9 Ir at 2.70 to 2.90, W65 2.80", "Ir52": "C70 1.86, 9 Ir at 2.72 to 2.90, W65 2.90", "W65": "C72 1.98, C76 2.00, C74 2.03, C68 2.14, C66 2.32, Ir63 2.76, Ir51 2.80, Ir52 2.90", "C66": "O67 1.17, Ir51 1.93, W65 2.32"}, "bader_charges_e": {"Ir51": -0.04, "Ir52": -0.01, "W65": 1.55, "C66": 0.82, "sum over the atoms from the gas": -0.18}, "work_function_eV": 5.83, "dipole_e_Å": -0.11, "other_bonds_since_the_reactants": "Ir52–C70, Ir63–W65 and Ir63–C68 formed, and W65–C70 parted"}, {"state": "the path's end", "is": "a minimum", "energy_eV": -3.38, "lengths_Å": {"W65–C66": 2.81, "W65–Ir52": 2.9, "C66–Ir51": 1.85}, "stiff_vibrations_per_cm": [1580, 1953, 1971, 2011, 2043, 2101], "bonded_neighbours_Å": {"Ir51": "C66 1.85, 9 Ir at 2.72 to 2.94, W65 2.90", "Ir52": "C70 1.86, 9 Ir at 2.72 to 2.92, W65 2.90", "W65": "C72 1.98, C76 1.98, C68 2.03, C74 2.05, C70 2.67, Ir63 2.70, Ir51 2.90, Ir52 2.90", "C66": "O67 1.16, Ir51 1.85"}, "bader_charges_e": {"Ir51": -0.01, "Ir52": 0.0, "W65": 1.57, "C66": 0.93, "sum over the atoms from the gas": -0.24}, "work_function_eV": 5.79, "dipole_e_Å": -0.08, "other_bonds_since_the_reactants": "Ir51–W65, Ir52–C70, Ir59–O69, Ir63–W65 and Ir63–C68 formed, and W65–C70 parted"}]}, "structures": {"about": "Positions in Å of the reacting groups and the atoms that hold them, with the vacuum along +z. The slab is periodic in its plane, so two bonded atoms may be printed a cell apart. The minima and saddles are r²SCAN+rVV10's.", "the path's start": "Ir50 4.09 -0.82 12.59; Ir51 2.78 1.53 12.67; Ir52 1.37 3.95 12.89; Ir59 -2.75 1.57 12.54; Ir63 -0.05 1.54 12.88; W65 1.73 2.10 15.09; C66 3.13 0.73 14.53; O67 3.83 -0.24 14.74; C68 -0.73 1.25 14.59; O69 -1.41 1.00 15.50; C70 1.38 4.83 14.52; O71 1.37 5.47 15.49; C72 1.48 0.54 16.29; O73 1.33 -0.39 16.94; C74 3.26 2.90 16.06; O75 4.16 3.37 16.59; C76 0.67 2.91 16.64; O77 0.12 3.31 17.55", "the saddle": "Ir50 4.09 -0.82 12.54; Ir51 2.77 1.52 12.82; Ir52 1.36 3.96 12.86; Ir59 -2.75 1.56 12.55; Ir63 -0.07 1.53 12.74; W65 1.24 2.13 15.09; C66 3.25 1.07 14.63; O67 4.04 0.56 15.34; C68 -0.71 1.36 14.64; O69 -1.74 1.06 15.14; C70 1.42 4.76 14.54; O71 1.48 5.47 15.45; C72 1.16 0.50 16.21; O73 1.11 -0.47 16.82; C74 2.55 2.86 16.46; O75 3.25 3.26 17.26; C76 -0.01 3.07 16.34; O77 -0.72 3.61 17.05", "the path's end": "Ir50 4.08 -0.82 12.55; Ir51 2.74 1.54 12.90; Ir52 1.37 3.97 12.89; Ir59 -2.76 1.56 12.59; Ir63 -0.06 1.53 12.67; W65 0.95 2.14 15.10; C66 3.49 1.09 14.53; O67 4.05 0.77 15.49; C68 -0.93 1.61 14.53; O69 -2.12 1.49 14.74; C70 1.45 4.71 14.59; O71 1.57 5.41 15.50; C72 0.88 0.42 16.07; O73 0.84 -0.60 16.59; C74 2.18 2.66 16.64; O75 2.79 2.94 17.56; C76 -0.27 3.14 16.29; O77 -1.01 3.74 16.93"}, "notes_on_the_results": {"doubts": ["By the path's start, Ir51–W65, Ir52–C70, Ir63–W65 and Ir63–C68 formed, and W65–C68 and W65–C70 parted too. The equation doesn't show that, and the energies include it.", "One of the potential's lowest adsorbed complexes reacted as DFT relaxed it, by this step or another, so there may be a way with no barrier, or a deeper well before the saddle.", "The path starts where W65–C70 parted already. No path up to there was converged, so a higher saddle may come first."]}, "run_times": ["search for the step's paths with the learned potential PET-MAD and D3(BJ) (77 atoms): 2,888 s on 16 vCPUs (AMD EPYC).", "first guesses at the step's saddles with the learned potential PET-MAD and D3(BJ) (77 atoms): 503 s on 16 vCPUs (AMD EPYC).", "searches for saddles and their ends with a learned potential, and not DFT, 3 runs (77 atoms): 28 to 111 s each on one shared H100.", "turning groups about their bonds, with no energies: 2 s on 4 vCPUs (AMD EPYC).", "relaxations with a learned potential, and not DFT, 2 runs (77 atoms): 28 to 65 s each on one shared H100.", "checks of the proposed structures with the learned potential PET-MAD and D3(BJ), 2 runs (77 atoms): 15 to 196 s each on 8 vCPUs (AMD EPYC, Intel Xeon).", "r²SCAN+rVV10 relaxation in our DFT code, with the learned potential PET-MAD choosing the steps, 8 runs (64 to 77 atoms): 95 to 670 s each on 16 vCPUs (AMD EPYC, AMD EPYC 9755, Intel Xeon, Intel Xeon 6975P-C).", "r²SCAN+rVV10 single point in our DFT code, with a search for lower electronic states, 12 runs (64 to 77 atoms): 545 to 3,077 s each on 16 vCPUs (AMD EPYC, Intel Xeon, Intel Xeon Platinum 8488C).", "r²SCAN+rVV10 relaxation of a molecule in our DFT code, with the learned potential PET-MAD choosing the steps (13 atoms): 55 s on 8 vCPUs (AMD EPYC).", "r²SCAN+rVV10 single point of a molecule in our DFT code, with a search for lower electronic states (13 atoms): 61 s on 8 vCPUs (AMD EPYC).", "r²SCAN+rVV10 search for saddles and their ends in our DFT code, with the learned potential PET-MAD choosing the steps (77 atoms): 28,178 s on 16 vCPUs (Intel Xeon).", "search for the lowest product with the learned potential PET-MAD and D3(BJ) (77 atoms): 360 s on 16 vCPUs (AMD EPYC).", "rev-vdW-DF2 single point in our DFT code, with a search for lower electronic states, 2 runs (64 to 77 atoms): 251 to 580 s each on 16 vCPUs (AMD EPYC).", "RPBE single point in our DFT code, with a search for lower electronic states, 2 runs (64 to 77 atoms): 260 to 802 s each on 16 vCPUs (AMD EPYC).", "rev-vdW-DF2 single point of a molecule in our DFT code, with a search for lower electronic states (13 atoms): 89 s on 8 vCPUs (AMD EPYC).", "RPBE single point of a molecule in our DFT code, with a search for lower electronic states (13 atoms): 62 s on 8 vCPUs (AMD EPYC).", "rev-vdW-DF2 single points on 3 structures in our DFT code, with a search for lower electronic states (77 atoms): 1,505 s on 16 vCPUs (Intel Xeon).", "RPBE single points on 3 structures in our DFT code, with a search for lower electronic states (77 atoms): 1,641 s on 16 vCPUs (AMD EPYC).", "r²SCAN+rVV10 force constants by finite differences in our DFT code, 4 runs (64 to 77 atoms): 601 to 16,596 s each on 16 vCPUs (AMD EPYC, Intel Xeon).", "r²SCAN+rVV10 force constants by finite differences in our DFT code (13 atoms): 450 s on 8 vCPUs (AMD EPYC)."]}